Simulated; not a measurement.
{"property": "formation energy and charge levels of a defect in a 2D semiconductor or insulator", "host": "monolayer MoS₂ (2H) under 4% biaxial tension", "formula": "MoS2", "defect": "Mo on a site of S", "symbol": "Mo_S", "series": ["Atoms on a site of S, in monolayer MoS₂ under 4% biaxial tension, with what is put in changing", "Mo_S in monolayer MoS₂, with the biaxial strain changing"], "method": "Plane-wave PAW DFT in our DFT code, on a free-standing monolayer that repeats only in its plane, with no symmetry and no vibrations. r²SCAN+rVV10 made 106 rough relaxations in a cell of 48 sites at one k-point, from different sites, remade bonds, random moves and net spins, and from the lowest neutral shapes among 120 relaxations in the learned potential PET-MAD and in another. r²SCAN+rVV10 relaxed the lowest few at each charge in the main cell of 108 sites at Γ, and HSE06, which has no dispersion here, relaxed the lowest few of those, and each charge's shape at the next. r²SCAN+rVV10 also tried HSE06's lowest. rev-vdW-DF2 relaxed only r²SCAN+rVV10's lowest, or failing that HSE06's. Each of these three functionals has its own lattice, which is strained and held. Forces were brought under 0.025 eV/Å. The charges from −2 to +2 were tried. The screened hybrid is a single point on HSE06's structure. It is r²SCAN with a share of exact exchange that follows the sheet's calculated screening, from 5% at short range to 100% at long range. Spin–orbit coupling is only in the values that name it, which are single points with any moment along the normal. Each listed charge's lowest state in the main cell was tested by our DFT code's search for lower electronic states. A charged cell is corrected to a lone defect by our own form of the dielectric-slab correction (after Komsa and others, Phys. Rev. X 4, 031044), with r²SCAN+rVV10's static polarisabilities and the far atoms' potentials.", "lab_check_and_known_error": "This kind missed its lab check for levels, sites and ionisation energies, and passed it for the type of doping. The levels were measured by tunnelling in Mo and W dichalcogenides on substrates, while these sheets are free, and are themselves uncertain by 0.1 to 0.35 eV. With spin–orbit shifts added, HSE06's one-electron levels missed 21 measured depths by 0.30 eV on average (14% of the gap, against a mark of 10%), mostly by being shallower, and ordered 87% of clearly different pairs rightly. Its charge transition levels missed 12 by 0.29 eV (15%), the screened hybrid's by 0.27 (14%), and both ordered only 55% rightly. HSE06 had the measured type of doping in 24 of 26 cases, and the site, shape or spin in 10 of 14, some of them measured on thicker crystals, and two hosts' ionisation energies missed by 3% on average. Before doubtful measurements were set aside those were 25 of 29, 10 of 15 and, for three hosts, 6%. No formation energy was checked against a measurement. In r²SCAN+rVV10, and mostly in Mo and W dichalcogenides, a cell about twice as large moved formation energies and levels by 0.02 eV on average (under 1% of the mean energy or gap), though a shallow carrier's can move by 0.2. In that functional VASP repeated 49 formation energies to 0.02 eV on average (0.7% of their mean size), and 99 levels to under 0.01 eV (0.3% of the gap). In 59 cases from across this kind, a search with three times the starts found an HSE06 state that was over 0.1 eV lower (4% of a typical gap) at 10 of 195 charges, by up to 0.85 eV, though at none in a Mo or W dichalcogenide.", "definitions": "A defect counts as named while its guests stay near their sites and no other atom leaves its own by most of a bond. Other defects of the same atoms, such as swaps, weren't searched in full. Charge transition levels are thermodynamic, between the lowest shapes and spins found at each charge, and include the weakly screened energy of charging a sheet in vacuum. Of the band gaps, only the screened hybrid's and G₀W₀'s have that energy too, so a level just beyond another method's edge (a negative depth) can be inside a free sheet's gap. The screened hybrid's depths can be a few tenths of an eV too large, as its gap is mostly wider than G₀W₀'s and lacks spin–orbit coupling. A substrate or a dielectric would narrow the gap, and make donors and acceptors shallower. A carrier spreads over the cell if its mean weight on the outer half of the atoms is over 60% of that on all. A charge that is only such a carrier isn't counted, and a method that doesn't hold a charge has no value for its levels. A defect that is positive at mid-gap acts as a donor, and one that is negative as an acceptor, while a neutral one may still be a deep trap. There two charges are given where a level lies within 0.1 eV, and a neutral defect's spread carrier counts as given up. The screening length is 2π times the in-plane polarisability. One-electron levels are Kohn–Sham eigenvalues above that method's valence band, aligned by the far atoms with no charge correction. They're among the ten bands on either side of the last filled one, less those that spread over the cell. Without spin or spin–orbit coupling each holds two electrons. HSE06's solid reservoirs have r²SCAN+rVV10's cells, which are scaled to its own minimum unless they hold layers, chains or molecules. In a limit that is rich in one of the host's elements, the monolayer sets the other's, and no further compound is considered. A method in which the monolayer is unstable against its elements has no such limits. Heights count from the bent sheet, and nearest atoms are in Å from the defect's middle, with z along the normal. Moments are Hirshfeld's. A small v is a vacancy.", "notes": ["Mo_S(-1) is counted, in r²SCAN+rVV10 and the runs that start from it, with a net spin of 1 μB and another shape. There: One Mo lies 0.41 Å inwards and 0.82 Å sideways from a site of S, with 3 S at 2.41 and 2.58 (×2) Å and 4 Mo at 2.44 (×2), 2.92 and 3.22 Å.", "Mo_S(-1) has another spin within 0.05 eV in HSE06, so its spin is undecided.", "Mo_S(-1) has opposed moments in HSE06, which favours them, so it may be a broken-symmetry stand-in for the true spin state. Its largest moment is 3.3 μB there, and 0.7 in r²SCAN+rVV10.", "In HSE06 the level to the charge +2 lies well inside the valence band, and isn't listed.", "At the charge -2, HSE06 didn't hold a further electron at the defect."], "host_values": {"lattice_constants_Å": {"HSE06": [3.276], "r²SCAN+rVV10": [3.299], "rev-vdW-DF2": [3.297]}, "bonds_in_HSE06_Å": {"Mo–S": [2.42]}, "band_gap_eV": {"HSE06": 1.29, "screened hybrid": 1.76, "r²SCAN+rVV10": 0.88, "rev-vdW-DF2": 0.9, "r²SCAN+rVV10 with spin–orbit coupling": 0.88}, "valence_band_from_the_vacuum_eV": {"HSE06": -6.16, "screened hybrid": -6.36, "r²SCAN+rVV10": -5.9, "rev-vdW-DF2": -5.94, "r²SCAN+rVV10 with spin–orbit coupling": -5.9}, "static_screening_length_in_r²SCAN+rVV10_Å": 46.4, "formation_energy_eV_per_formula_unit": {"HSE06": -2.77, "r²SCAN+rVV10": -2.63, "rev-vdW-DF2": -2.54}}, "formation_energy_when_neutral_eV": {"from bcc Mo and α-S": {"HSE06": 5.05, "r²SCAN+rVV10": 5.16, "rev-vdW-DF2": 5.07}, "Mo-rich": {"HSE06": 3.66, "r²SCAN+rVV10": 3.85, "rev-vdW-DF2": 3.8}, "S-rich": {"HSE06": 7.82, "r²SCAN+rVV10": 7.79, "rev-vdW-DF2": 7.61}}, "charge_with_the_Fermi_level_at_mid_gap": {"HSE06": "0", "screened hybrid": "0", "r²SCAN+rVV10": "0", "rev-vdW-DF2": "0"}, "charges_stable_within_the_gap": {"HSE06": [0, -1], "screened hybrid": [1, 0, -1]}, "charge_transition_levels": [{"transition": "(+1/0)", "from_the_vacuum_eV": {"HSE06": -6.19, "screened hybrid": -6.16, "r²SCAN+rVV10": -6.17, "rev-vdW-DF2": -6.24, "r²SCAN+rVV10 with spin–orbit coupling": -6.16}, "above_the_valence_band_eV": {"HSE06": -0.03, "screened hybrid": 0.21, "r²SCAN+rVV10": -0.26, "rev-vdW-DF2": -0.3, "r²SCAN+rVV10 with spin–orbit coupling": -0.26}, "below_the_conduction_band_eV": {"HSE06": 1.32, "screened hybrid": 1.55, "r²SCAN+rVV10": 1.14, "rev-vdW-DF2": 1.2, "r²SCAN+rVV10 with spin–orbit coupling": 1.14}}, {"transition": "(0/-1)", "caution": "Some of these results are doubtful; see the notes after them.", "from_the_vacuum_eV": {"HSE06": -5.06, "screened hybrid": -5.03, "r²SCAN+rVV10": -5.0, "rev-vdW-DF2": -4.96, "r²SCAN+rVV10 with spin–orbit coupling": -5.0}, "above_the_valence_band_eV": {"HSE06": 1.1, "screened hybrid": 1.33, "r²SCAN+rVV10": 0.9, "rev-vdW-DF2": 0.98, "r²SCAN+rVV10 with spin–orbit coupling": 0.9}, "below_the_conduction_band_eV": {"HSE06": 0.19, "screened hybrid": 0.43, "r²SCAN+rVV10": -0.02, "rev-vdW-DF2": -0.08, "r²SCAN+rVV10 with spin–orbit coupling": -0.03}, "notes_on_the_results": {"caution": ["At the charge -1, r²SCAN+rVV10 has another shape or spin than HSE06, and rev-vdW-DF2 starts from that."]}}], "agreement_of_the_methods": "HSE06, r²SCAN+rVV10 and rev-vdW-DF2 agree on the sign of the formation energy from the elements, and span 0.11 eV, or 2% of the largest. HSE06, screened hybrid, r²SCAN+rVV10 and rev-vdW-DF2 agree on its charge at mid-gap. From the vacuum, the 4 functionals' (+1/0) levels span 0.08 eV, or 6% of HSE06's gap. From the vacuum, the 4 functionals' (0/-1) levels span 0.10 eV, or 8% of HSE06's gap.", "states": [{"charge": 1, "method": "HSE06", "net_spin_μB": 1, "structure": "One Mo lies 0.38 Å inwards and 0.74 Å sideways from a site of S, with 3 S at 2.38 and 2.60 (×2) Å and 4 Mo at 2.45 (×2), 2.86 and 3.24 Å.", "largest_moments_μB": ["Mo 0.48", "Mo 0.48", "Mo -0.23", "Mo -0.17", "Mo 0.14", "Mo 0.10", "Mo 0.10"], "Bader_charges_e": ["Mo +0.69"], "one_electron_levels_in_the_gap_eV": {"HSE06": ["1.01: up, empty, 82% on Mo, 18% on S", "0.63: down, empty, 77% on Mo, 23% on S", "0.90: down, empty, 82% on Mo, 18% on S"], "r²SCAN+rVV10 with spin–orbit coupling": ["0.17: empty", "0.52 (×2): empty", "0.79: empty", "0.86: empty"]}, "charge_correction_eV": 0.77, "nearest_atoms": ["Mo 0.00 0.00 1.08", "S 0.55 0.32 -1.21", "Mo 2.30 1.33 0.03", "Mo 0.75 -1.91 -0.25", "Mo -1.28 1.61 -0.25", "S -2.54 0.39 1.49", "S -0.93 -2.40 1.49", "S 3.87 0.31 1.52", "S 2.21 3.19 1.52", "Mo -2.64 -1.53 -0.02", "S 2.32 -2.60 1.40", "S -1.09 3.31 1.40"], "next_states_found": [{"higher_by_eV": {"HSE06": 0.06}, "net_spin_μB": 1, "structure": "One Mo lies 0.27 Å outwards and 0.68 Å sideways from a site of S, with 4 Mo at 2.54 (×2), 3.03 and 3.59 Å and 2 S at 2.56 Å."}, {"higher_by_eV": {"HSE06": 0.36}, "net_spin_μB": 1, "structure": "One Mo lies 0.27 Å inwards from a site of S, with 1 S at 2.42 Å and 3 Mo at 2.54 Å."}]}, {"charge": 0, "method": "HSE06", "net_spin_μB": 0, "structure": "One Mo lies 0.42 Å inwards and 0.84 Å sideways from a site of S, with 3 S at 2.38 and 2.56 (×2) Å and 4 Mo at 2.41 (×2), 2.93 and 3.14 Å.", "Bader_charges_e": ["Mo +0.67"], "one_electron_levels_in_the_gap_eV": {"HSE06": ["1.09: empty, 82% on Mo, 18% on S"], "r²SCAN+rVV10 with spin–orbit coupling": ["0.65 (×2): empty"]}, "nearest_atoms": ["Mo 0.00 0.00 1.06", "S 0.63 0.37 -1.21", "Mo 2.37 1.37 0.03", "Mo 0.89 -1.85 -0.21", "Mo -1.15 1.69 -0.21", "S -0.84 -2.37 1.51", "S -2.48 0.47 1.51", "Mo -2.56 -1.48 0.02", "S 3.94 0.36 1.52", "S 2.28 3.24 1.52", "S -0.99 3.39 1.42", "S 2.44 -2.56 1.43"], "next_states_found": [{"higher_by_eV": {"HSE06": 0.12}, "net_spin_μB": 2, "structure": "One Mo lies 0.32 Å outwards and 0.27 Å sideways from a site of S, with 3 Mo at 2.54 and 2.76 (×2) Å and 2 S at 2.95 Å. Its moments are opposed (a broken-symmetry state), so this isn't a true gap between multiplets."}]}, {"charge": -1, "method": "HSE06", "net_spin_μB": 3, "structure": "One Mo lies 0.37 Å outwards from a site of S, with 3 Mo at 2.74 Å.", "largest_moments_μB": ["Mo 3.31", "Mo -0.38", "Mo -0.38", "Mo -0.38", "Mo 0.20", "Mo 0.20", "Mo 0.20"], "Bader_charges_e": ["Mo +0.53"], "one_electron_levels_in_the_gap_eV": {"HSE06": ["0.06 (×2): up, filled, 82% on Mo, 18% on S", "0.30: up, filled, 73% on Mo, 27% on S"], "r²SCAN+rVV10 with spin–orbit coupling": ["0.04: filled", "0.08 (×2): filled", "0.12: filled", "0.48: filled"]}, "charge_correction_eV": 0.63, "nearest_atoms": ["Mo 0.00 0.00 1.82", "Mo -1.68 0.97 -0.12", "Mo 1.68 0.97 -0.12", "Mo 0.00 -1.94 -0.12", "S 0.00 0.00 -1.56", "S 1.60 2.79 1.46", "S 3.21 0.00 1.46", "S -1.61 -2.78 1.45", "S 1.61 -2.78 1.46", "S -1.61 2.79 1.46", "S -3.22 0.00 1.46"], "next_states_found": [{"higher_by_eV": {"HSE06": 0.03}, "net_spin_μB": 1, "structure": "One Mo lies 0.39 Å inwards and 0.79 Å sideways from a site of S, with 3 S at 2.41 and 2.57 (×2) Å and 4 Mo at 2.43 (×2), 2.91 and 3.23 Å. Its moments are opposed (a broken-symmetry state), so this isn't a true gap between multiplets."}]}], "lowest_neutral_shapes_of_the_search": [{"method": "r²SCAN+rVV10, roughly, in the small cell", "above_the_lowest_eV": 0.0, "net_spin_μB": 0, "structure": "One Mo lies 0.41 Å inwards and 0.86 Å sideways from a site of S, with 3 S at 2.41 and 2.57 (×2) Å and 4 Mo at 2.42 (×2), 2.98 and 3.16 Å."}, {"method": "r²SCAN+rVV10, roughly, in the small cell", "above_the_lowest_eV": 0.21, "net_spin_μB": 2, "structure": "One Mo lies 0.28 Å outwards and 0.28 Å sideways from a site of S, with 3 Mo at 2.52, 2.72 and 2.77 Å and 2 S at 2.92 and 3.02 Å."}, {"method": "r²SCAN+rVV10, roughly, in the small cell", "above_the_lowest_eV": 0.49, "net_spin_μB": 2, "structure": "One Mo lies 0.19 Å inwards from a site of S, with 1 S at 2.47 Å and 3 Mo at 2.58 and 2.60 (×2) Å."}, {"method": "r²SCAN+rVV10, roughly, in the small cell", "above_the_lowest_eV": 0.62, "net_spin_μB": 4, "structure": "One Mo lies 0.45 Å outwards and 0.45 Å sideways from a site of S, with 3 Mo at 2.70, 2.74 and 3.06 Å and 2 S at 2.84 and 2.88 Å."}], "run_times": ["r²SCAN+rVV10 single point in our DFT code (48 atoms): 20 s on 4 vCPUs (AMD EPYC).", "r²SCAN+rVV10 rough relaxations of the search, up to eight in turn, in our DFT code, 21 runs (48 atoms): 78 to 2,341 s each on 4 vCPUs (AMD EPYC, Intel Xeon).", "relaxations with a learned potential, and not DFT (48 atoms): 12 s on one shared H100.", "relaxations with the learned potential PET-MAD, and not DFT (48 atoms): 91 s on 16 vCPUs (Intel Xeon).", "r²SCAN+rVV10 single point in our DFT code, 6 runs (108 atoms): 23 to 251 s each on 16 vCPUs (AMD EPYC, Intel Xeon).", "r²SCAN+rVV10 relaxation in our DFT code, 16 runs (108 atoms): 77 to 474 s each on 16 vCPUs (AMD EPYC, Intel Xeon, Intel Xeon 6975P-C, Intel Xeon Platinum 8488C).", "HSE06 single point in our DFT code (108 atoms): 11 s on one H200.", "HSE06 relaxation in our DFT code, 12 runs (108 atoms): 207 to 1,948 s each on 16 vCPUs (AMD EPYC, AMD EPYC 9755, AMD EPYC 9R45, Intel Xeon, Intel Xeon 6975P-C).", "HSE06 search for a lower electronic state in our DFT code, 6 runs (108 atoms): 32 to 63 s each on one H100.", "r²SCAN+rVV10 search for a lower electronic state in our DFT code, 4 runs (108 atoms): 257 to 1,019 s each on 16 vCPUs (AMD EPYC, Intel Xeon).", "screened hybrid single point in our DFT code (108 atoms): 22 s on one H200.", "screened hybrid single point with a search for a lower electronic state in our DFT code, 4 runs (108 atoms): 33 to 99 s each on one H100.", "rev-vdW-DF2 single point in our DFT code (108 atoms): 31 s on 16 vCPUs (AMD EPYC).", "rev-vdW-DF2 relaxation with a search for a lower electronic state in our DFT code, 4 runs (108 atoms): 77 to 230 s each on 16 vCPUs (AMD EPYC, Intel Xeon, Intel Xeon 6975P-C).", "r²SCAN+rVV10 spin–orbit single point in our DFT code (108 atoms): 16 s on one H200.", "r²SCAN+rVV10 spin–orbit single point with a search for a lower electronic state in our DFT code, 4 runs (108 atoms): 19 to 38 s each on one H100."]}